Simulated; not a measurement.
{"formula": "HgSbAs", "space_group": "C2/m", "property": "one free layer's structure and bands, and the energy to peel it off the crystal", "method": {"name": "r²SCAN+rVV10", "program": "dft", "known_error": "In our tests its exfoliation energies lay within the wide scatter of measurements for three crystals and 35% under the one measurement for a fourth, and of gapless layers only graphene has been compared, whose work function it put 0.3 eV too low."}, "notes": ["The layer's values leave out spin–orbit coupling.", "The layer was relaxed with about 14 Å of vacuum between its images, keeping its symmetry, and wasn't tested for distortions or unstable vibrations. Its cell is converged to about 0.3% by its stress, with any steps made between relaxations in fixed cells.", "The space group and the ground state are the bulk crystal's, as are the sizes of the errors in the later notes, though their warnings about the method hold for the layer too."], "caution": "Some of these results are doubtful; see the notes after them.", "values": {"exfoliation_energy_meV_per_Å2": 35.2, "exfoliation_energy_meV_per_atom": 110, "layer_band_gap_eV": 0.0, "layer_states_at_fermi_level_per_eV_per_atom": 0.32, "layer_work_function_eV": 3.97, "layer_magnetic_order": "none", "layer_thickness_between_outermost_nuclei_Å": 5.64, "layer_strain_when_freed_percent": {"least": -0.3, "greatest": -0.1}, "layer_spacing_in_the_crystal_Å": 8.6, "shortest_contact_between_layers_Å": 3.58}, "structure": {"free_layer": {"layer_group_in_its_standard_setting": "c2/m11", "cell": {"a": 3.376, "b": 5.766, "gamma": 107.02}, "columns": ["element", "x", "y", "height_Å"], "atoms": [["Hg", 0.95, 0.9001, -2.552], ["Hg", 0.05, 0.0999, 2.552], ["Sb", 0.6854, 0.3709, -2.818], ["Sb", 0.3146, 0.6291, 2.818], ["As", 0.6714, 0.3427, -0.169], ["As", 0.3286, 0.6573, 0.169]], "relaxed_in": "r²SCAN+rVV10"}, "bulk_crystal": {"cell": {"a": 11.042, "b": 3.387, "c": 8.688, "beta": 98.23}, "sites": [["Hg", "4i", 0.0922, 0, 0.3083], ["Sb", "4i", 0.3587, 0, 0.3256], ["As", "4i", 0.3304, 0, 0.0145]], "relaxed_in": "r²SCAN+rVV10", "starting_structure": "a calculated one from the Alexandria database"}}, "ground_state": {"method": "r²SCAN+rVV10", "program": "dft", "energy_above_hull_meV_per_atom": 117, "magnetic_order": "none"}, "notes_on_the_results": {"notes": ["The shortest contact between the crystal's layers is Hg–Sb, which may be partly a chemical bond, unlike those in the van der Waals crystals of our tests."]}, "run_times": {"this_property": ["r²SCAN+rVV10 single point, 11 runs (6 atoms): from 8 s (256 k-points, cell with vacuum) to 68 s (2,048 k-points) on 16 vCPUs, summing to 6.6 min.", "r²SCAN+rVV10 relaxation in a fixed cell, 4 runs (6 atoms, 256 k-points, cell with vacuum): from 14 s to 31 s (both of those: 6 steps) on 16 vCPUs, summing to 96 s.", "r²SCAN+rVV10 single point with band energies (6 atoms, 256 k-points, bands at 182 k-points, cell with vacuum): 21 s on 16 vCPUs (Intel Xeon).", "Together these used 2.3 vCPU-hours."]}}